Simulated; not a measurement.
{"formula": "Sr4Zn3F14", "space_group": "P-62m", "property": "Raman spectrum", "method": {"name": "harmonic modes at Γ, from force constants, Born charges and Raman tensors by perturbation theory in r²SCAN, with Placzek's formula for a powder's areas at 532 nm and 300 K, off resonance", "program": "The DFT code, with our own scripts for the modes, their symmetries and their areas", "known_error": "In our tests on 40 insulators, half of 110 measured Raman lines were met within 1.4%, and nine in ten within 7%; the line of largest area was the one that is measured strongest in 8 of 10 crystals (whose spectra we took from memory), and no efficiency was set against a measured one."}, "notes": ["Strongest means of largest area. Widths aren't calculated, and a narrow line may stand taller.", "Only a few kinds of bond are examined in naming a mode's motion, so it may also stretch others.", "The remaining notes are on the crystal's structure and ground state.", "The gap of a halide in r²SCAN is typically 25 to 35% too narrow, by our tests."], "caution": "Some of these results are doubtful; see the notes after them.", "structure": {"cell": {"a": 6.763, "c": 7.115}, "sites": [["Sr", "2c", "1/3", "2/3", 0], ["Sr", "2e", 0, 0, 0.2382], ["Zn", "3g", 0.4582, 0, 0.5], ["F", "2d", "1/3", "2/3", 0.5], ["F", "3f", 0.7333, 0, 0], ["F", "3g", 0.7586, 0, 0.5], ["F", "6i", 0.3903, 0, 0.2325]], "relaxed_in": "r²SCAN", "starting_structure": "a measured one from the Crystallography Open Database"}, "values": {"lines_allowed_by_symmetry": 26, "strongest_line_cm-1": 191, "strongest_line_percent_of_area": 19, "strongest_line_efficiency_1e-9_per_cm_per_sr": 7.6, "total_efficiency_1e-9_per_cm_per_sr": 39, "lines": [{"frequency_cm-1": 98, "symmetry": "E′", "area_percent_of_strongest": "<1", "kinetic_energy_and_motion": "Zn 42%, Sr 32%, F 26%"}, {"frequency_cm-1": 102, "symmetry": "E″", "area_percent_of_strongest": 17, "kinetic_energy_and_motion": "Sr 71%, F 24%"}, {"frequency_cm-1": 105, "symmetry": "E′", "area_percent_of_strongest": 3, "kinetic_energy_and_motion": "Zn 47%, F 38%"}, {"frequency_cm-1": 106, "symmetry": "A1′", "area_percent_of_strongest": 72, "kinetic_energy_and_motion": "Zn 93%"}, {"frequency_cm-1": 141, "symmetry": "E′", "area_percent_of_strongest": 3, "kinetic_energy_and_motion": "Sr 67%, F 26%"}, {"frequency_cm-1": 142, "symmetry": "E″", "area_percent_of_strongest": "<1", "kinetic_energy_and_motion": "Zn 68%, F 30%"}, {"frequency_cm-1": 158, "symmetry": "E′", "area_percent_of_strongest": "<1", "kinetic_energy_and_motion": "Sr 84%"}, {"frequency_cm-1": 171, "symmetry": "E″", "area_percent_of_strongest": 8, "kinetic_energy_and_motion": "F 76%, Sr 23%"}, {"frequency_cm-1": 180, "symmetry": "E′", "area_percent_of_strongest": 3, "kinetic_energy_and_motion": "F 55%, Sr 30%"}, {"frequency_cm-1": 191, "symmetry": "E″", "area_percent_of_strongest": 100, "kinetic_energy_and_motion": "F 100%"}, {"frequency_cm-1": 193, "symmetry": "A1′", "area_percent_of_strongest": 39, "kinetic_energy_and_motion": "F 97%"}, {"frequency_cm-1": 197, "symmetry": "E′", "area_percent_of_strongest": 3, "kinetic_energy_and_motion": "F 82%"}, {"frequency_cm-1": 214, "symmetry": "A1′", "area_percent_of_strongest": 10, "kinetic_energy_and_motion": "Sr 92%"}, {"frequency_cm-1": 234, "symmetry": "E′", "area_percent_of_strongest": 14, "kinetic_energy_and_motion": "F 69%, Zn 24%"}, {"frequency_cm-1": 237, "symmetry": "E″", "area_percent_of_strongest": 64, "kinetic_energy_and_motion": "F 99%"}, {"frequency_cm-1": 250, "symmetry": "E′", "area_percent_of_strongest": 41, "kinetic_energy_and_motion": "F 97%"}, {"frequency_cm-1": 282, "symmetry": "E″", "area_percent_of_strongest": "<1", "kinetic_energy_and_motion": "F 96%"}, {"frequency_cm-1": 288, "symmetry": "E′", "area_percent_of_strongest": 23, "kinetic_energy_and_motion": "F 89%"}, {"frequency_cm-1": 319, "symmetry": "E′", "area_percent_of_strongest": 1, "kinetic_energy_and_motion": "F 96%; stretches Zn–F"}, {"frequency_cm-1": 326, "symmetry": "A1′", "area_percent_of_strongest": 3, "kinetic_energy_and_motion": "F 95%"}, {"frequency_cm-1": 354, "symmetry": "E′", "area_percent_of_strongest": "<1", "kinetic_energy_and_motion": "F 93%; stretches Zn–F"}, {"frequency_cm-1": 402, "symmetry": "A1′", "area_percent_of_strongest": 19, "kinetic_energy_and_motion": "F 97%; stretches Zn–F"}, {"frequency_cm-1": 407, "symmetry": "E″", "area_percent_of_strongest": "<1", "kinetic_energy_and_motion": "F 74%, Zn 26%; stretches Zn–F"}, {"frequency_cm-1": 437, "symmetry": "A1′", "area_percent_of_strongest": 89, "kinetic_energy_and_motion": "F 97%; stretches Zn–F"}, {"frequency_cm-1": 471, "symmetry": "E′", "area_percent_of_strongest": 1, "kinetic_energy_and_motion": "F 87%; stretches Zn–F"}, {"frequency_cm-1": 491, "symmetry": "E′", "area_percent_of_strongest": 2, "kinetic_energy_and_motion": "F 99%; stretches Zn–F"}], "optical_modes_by_where_symmetry_allows_them": {"Raman": "6A1′ + 7E″", "infrared": "7A2″", "Raman and infrared": "13E′", "neither Raman nor infrared": "3A1″ + 4A2′"}, "mean_electronic_permittivity": 2.33}, "ground_state": {"method": "r²SCAN", "program": "dft", "energy_above_hull_meV_per_atom": 6, "magnetic_order": "none"}, "notes_on_the_results": {"notes": ["The line at 437 cm⁻¹ is 89% as strong as the strongest, so a small error could make them change places.", "For the three strongest lines, the sites with at least 15% of the kinetic energy are: F4 (97%) in the E″ line at 191 cm⁻¹; F4 (53%) and F3 (44%) in the A1′ line at 437 cm⁻¹; Zn (93%) in the A1′ line at 106 cm⁻¹. An element's sites are numbered in the structure's order.", "The lowest frequency is too near zero to tell whether the crystal would distort, since for such a vibration a real one under 28 cm⁻¹ can't be told from an imaginary one.", "Polar modes are given at their transverse frequencies, with only the Raman area that is scattered within about 15 cm⁻¹ of those. Their longitudinal and oblique waves scatter at other frequencies, up to 499 cm⁻¹, and are left out of the lines, the total and the shares.", "An imaginary mode, A1″ at 21i cm⁻¹, isn't Raman-active, and so isn't among the lines.", "Its harmonic spectrum, by frozen waves, has a mode of 21i cm⁻¹ at Γ, so the crystal may distort at 0 K, and all of this is for the undistorted structure.", "The remaining notes are on the crystal's structure and ground state.", "The crystal's relaxation began in space group Cm with 21 atoms in the primitive cell, and ended within 0.03 Å of the higher symmetry of space group P-62m."]}, "run_times": {"this_property": ["r²SCAN DFPT Γ-point phonons, permittivity and Born charges with their ground state (21 atoms, 36 k-points, further k-points of its own for the field's response): 69 s on 16 vCPUs (AMD EPYC).", "r²SCAN DFPT Raman tensors and χ⁽²⁾ with their ground state (21 atoms, 3×3×3 k-mesh, further k-points of its own for the field's response): 88 s on 16 vCPUs (AMD EPYC).", "Together these used 42 vCPU-minutes."]}}